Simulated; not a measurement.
{"material": "amorphous SiO₂/largely crystalline HfO₂ with an oxide layer of 75% Be and 25% Ce", "family": "dipole layers between amorphous silica and largely crystalline hafnia", "design": {"dopant": "Be", "codopant": "Ce", "share": 25}, "added_cations_1e14_per_cm2": {"Be": 5.44, "Ce": 1.81}, "method": "Learned potentials made this structure. NEP89 quenched the two films, and PET-MAD relaxed them, and then, with every mass set to 25 u, melted the middle of the stack at 5000 K, held it at 3200 K for 4.5 ps, cooled it to 1400 K in 9 ps and then to 100 K, and relaxed it. r²SCAN at 500 eV (PAW, Γ point, dipole correction) then relaxed it for up to 12 steps, towards 0.12 eV/Å. Atoms tagged 0 stayed where the potentials put them, and those tagged 2 moved as one body. The undoped stacks' and crystalline oxides' values were calculated beforehand in the DFT code, with the same PAW files. A threshold shift is the vacuum step of a blank, which is the same stack with a layer of HfO₂, less this stack's.", "check_against_measurements": "This method missed its check: for six elements, differences between mean shifts were 0.32 V off, where 0.25 was allowed and predicting no change gives 0.44. That supports a large change's direction, and not its size. The other quantities are unchecked. No measured shift was compared for Be. No measured shift was compared for Ce.", "limits": "There is no silicon channel, gate metal or fixed charge, and the layer was put at the interface by hand. The potentials have no explicit long-range electrostatics. PET-MAD's energies favour large dipoles more than r²SCAN's do, so it probably exaggerates differences between layers. The slab's free faces can set its gap. The melt's height is fixed by an assumed volume for each oxide, which the added thickness mostly repeats.", "note": "This is one small glass. Its step scatters from glass to glass by 0.6 to 1.2 V, depending on the layer, so only the mean of many is a prediction. A state's shares are as the DFT code divides it among the atoms, and another division would give other shares.", "zero_of_the_shifts": "The blank only adds HfO₂ to HfO₂, which should shift nothing, yet its vacuum step lies 0.26 ± 0.05 V from that of the stack with no layer, for an unknown cause. So the zero of these shifts is unsure by about that much, and those from the blank were mostly more negative than the measured ones. This layer's mean shift is negative from the blank and positive from the stack with no layer, so the calculation doesn't show which way it moves a threshold.", "threshold_shift_of_all_cells_V": {"mean": -0.1, "standard_error": 0.067, "cells": 124, "mean_from_the_stack_with_no_layer": 0.153}, "r2SCAN": {"vacuum_step_hafnia_less_silica_eV": -0.904, "slab_gap_eV": 1.378, "highest_filled_state_shares": {"Si": 0.0, "O": 0.95, "Hf": 0.04, "Be": 0.0, "Ce": 0.0}, "lowest_empty_state_shares": {"Si": 0.0, "O": 0.03, "Hf": 0.0, "Be": 0.0, "Ce": 0.97}, "threshold_shift_V": -0.928, "largest_force_left_eV_per_angstrom": 0.057, "dopants": {"Be": {"effective_coordination_number": 3.07, "oxygen_bond_angstrom": 1.582, "share_of_its_oxygens_on_Si": 0.44, "share_of_its_oxygens_on_Hf": 0.5}, "Ce": {"effective_coordination_number": 4.49, "oxygen_bond_angstrom": 2.214, "share_of_its_oxygens_on_Si": 0.4, "share_of_its_oxygens_on_Hf": 0.6}}, "Si_O_Si_bridges": 42, "oxygens_on_one_Si": 12, "O_O_bonds": 0}, "structure_from_the_learned_potentials": {"cell_angstrom": [10.5, 10.5, 28.0], "elements": "Si O O O O Si O Si O O O O O O O O Si O O O O Si Si O Si Si Si Si O O O O O O O O O Si O O O Si Si O O O Si O Si Si Si Si O O Si O O O O O O O Si Si O O Si Si O Si O O Hf O O O Hf O O Hf O Hf Hf Hf O O O Hf Hf Hf O O O O O O O O O O O Hf O Hf Hf O O O Hf Hf O Hf O Hf O O O O O Hf Hf O O O O O Hf O O O O Hf Hf O Hf O O O O O O O Hf Hf O Be O Ce O Ce O Be Be Be O O O Be O O Be O", "tags": "111110011001101000000000011101110111111111001001100110110110101100000001212111111121211212121212122122221121111111212222212221112212211122221222111111111111111111", "positions_angstrom": [[2.628, 9.645, 10.882], [8.026, 4.572, 10.641], [8.47, 0.209, 12.761], [2.653, 8.049, 10.638], [4.005, 10.38, 10.401], [8.188, 0.898, 6.786], [1.486, 5.811, 5.138], [8.06, 9.286, 12.125], [0.374, 7.318, 11.649], [5.612, 6.841, 7.134], [10.018, 4.666, 8.397], [0.08, 3.804, 11.123], [2.474, 5.93, 12.17], [2.063, 1.444, 7.758], [8.517, 9.195, 10.552], [3.98, 1.221, 5.809], [5.26, 0.381, 6.38], [0.76, 6.857, 7.453], [5.217, 0.581, 7.98], [10.128, 4.132, 5.89], [8.543, 2.496, 7.113], [6.962, 6.324, 7.933], [1.515, 7.2, 6.047], [6.756, 0.891, 5.974], [4.861, 9.972, 9.088], [1.754, 6.76, 10.989], [0.849, 2.375, 10.998], [9.336, 1.538, 12.984], [9.312, 0.175, 5.812], [5.48, 1.085, 13.174], [8.743, 4.48, 14.942], [5.443, 4.191, 11.309], [3.102, 7.544, 6.26], [2.468, 9.894, 12.483], [3.377, 2.14, 14.551], [8.819, 8.126, 12.962], [6.234, 9.42, 9.684], [3.282, 6.594, 13.427], [1.496, 10.246, 9.932], [0.244, 1.815, 9.54], [6.271, 5.56, 9.165], [8.812, 2.995, 15.487], [1.259, 4.335, 5.851], [4.125, 8.691, 8.395], [1.555, 5.815, 9.713], [7.865, 5.227, 7.067], [2.407, 1.551, 6.127], [9.4, 5.424, 12.708], [9.909, 6.964, 12.892], [0.943, 5.465, 8.274], [9.067, 4.085, 7.146], [7.716, 9.163, 9.124], [0.245, 1.424, 12.206], [0.387, 9.993, 7.677], [2.726, 9.455, 14.026], [5.155, 2.708, 16.906], [1.448, 0.438, 5.431], [0.016, 6.698, 14.399], [6.65, 6.608, 11.551], [7.754, 7.709, 8.365], [2.432, 2.508, 11.254], [8.077, 10.421, 8.132], [9.123, 4.154, 11.705], [6.54, 5.249, 10.729], [0.643, 8.482, 5.494], [5.111, 9.277, 6.055], [0.287, 9.986, 6.053], [4.492, 8.036, 6.938], [2.027, 2.975, 5.394], [0.948, 0.635, 8.678], [1.867, 4.512, 7.354], [0.659, 3.132, 18.959], [8.414, 9.729, 21.324], [5.702, 5.888, 18.973], [4.533, 9.722, 22.81], [6.344, 0.606, 18.377], [10.306, 1.162, 18.666], [6.459, 9.086, 12.508], [2.768, 4.183, 16.783], [4.608, 4.479, 15.793], [3.121, 6.231, 19.198], [4.405, 7.775, 18.712], [0.579, 0.967, 22.421], [2.13, 9.721, 17.223], [7.299, 0.98, 21.041], [8.651, 6.292, 19.194], [9.796, 3.071, 16.821], [5.831, 0.975, 22.434], [7.104, 6.376, 17.616], [3.171, 6.213, 21.33], [3.488, 9.738, 19.103], [1.724, 9.715, 22.848], [0.656, 9.678, 18.713], [4.533, 6.216, 22.812], [4.311, 9.691, 14.383], [1.726, 6.212, 22.849], [9.626, 1.828, 14.57], [6.979, 6.228, 22.862], [1.728, 2.713, 22.848], [0.79, 4.042, 14.48], [4.583, 4.472, 20.846], [0.582, 7.965, 22.425], [4.58, 0.97, 20.849], [0.58, 4.465, 22.424], [5.328, 1.462, 15.233], [0.534, 5.791, 18.351], [4.536, 2.724, 22.803], [6.223, 8.238, 18.125], [7.231, 2.413, 17.844], [10.037, 7.913, 18.54], [4.504, 7.448, 12.928], [4.49, 1.323, 18.626], [3.804, 8.419, 16.863], [9.569, 4.426, 18.636], [9.826, 0.979, 20.837], [3.238, 2.794, 19.242], [9.831, 7.974, 20.841], [4.584, 7.964, 20.852], [9.784, 9.728, 22.795], [5.83, 4.475, 22.436], [8.417, 6.228, 21.33], [3.525, 5.344, 14.363], [7.302, 7.976, 21.044], [6.979, 2.726, 22.856], [6.976, 9.726, 22.854], [1.375, 1.147, 17.336], [2.157, 4.482, 18.616], [7.366, 2.274, 15.749], [2.053, 0.965, 21.033], [9.785, 6.223, 22.803], [8.687, 2.596, 19.27], [8.415, 2.729, 21.326], [3.169, 9.716, 21.331], [8.639, 9.425, 19.208], [7.538, 9.68, 17.457], [8.593, 7.881, 17.084], [9.828, 4.477, 20.84], [2.057, 7.963, 21.04], [7.301, 4.482, 21.046], [2.053, 4.464, 21.035], [0.922, 8.076, 16.733], [9.787, 2.725, 22.797], [5.832, 7.972, 22.439], [3.169, 2.716, 21.326], [6.242, 10.095, 15.859], [4.707, 9.538, 16.081], [5.795, 5.949, 16.199], [1.461, 2.467, 15.492], [2.329, 7.802, 14.223], [4.249, 2.947, 12.521], [1.812, 10.159, 15.131], [10.071, 5.027, 14.404], [5.458, 10.06, 13.252], [5.851, 7.598, 12.311], [5.466, 3.442, 14.318], [7.749, 4.436, 17.644], [5.891, 2.981, 19.241], [1.002, 7.52, 15.308], [4.004, 0.437, 16.755], [8.537, 2.85, 12.474], [5.587, 4.457, 19.604], [8.794, 0.775, 17.405]]}, "structure_after_r2SCAN": {"cell_angstrom": [10.5, 10.5, 28.0], "elements": "Si O O O O Si O Si O O O O O O O O Si O O O O Si Si O Si Si Si Si O O O O O O O O O Si O O O Si Si O O O Si O Si Si Si Si O O Si O O O O O O O Si Si O O Si Si O Si O O Hf O O O Hf O O Hf O Hf Hf Hf O O O Hf Hf Hf O O O O O O O O O O O Hf O Hf Hf O O O Hf Hf O Hf O Hf O O O O O Hf Hf O O O O O Hf O O O O Hf Hf O Hf O O O O O O O Hf Hf O Be O Ce O Ce O Be Be Be O O O Be O O Be O", "tags": "111110011001101000000000011101110111111111001001100110110110101100000001212111111121211212121212122122221121111111212222212221112212211122221222111111111111111111", "positions_angstrom": [[2.623, 9.612, 10.855], [8.034, 4.458, 10.564], [8.501, 0.138, 12.734], [2.657, 8.022, 10.597], [3.999, 10.368, 10.398], [8.188, 0.898, 6.786], [1.486, 5.811, 5.138], [8.094, 9.216, 12.105], [0.39, 7.268, 11.622], [5.612, 6.841, 7.134], [10.018, 4.666, 8.397], [0.11, 3.773, 11.106], [2.503, 5.876, 12.121], [2.063, 1.444, 7.758], [8.54, 9.15, 10.532], [3.98, 1.221, 5.809], [5.26, 0.381, 6.38], [0.76, 6.857, 7.453], [5.217, 0.581, 7.98], [10.128, 4.132, 5.89], [8.543, 2.496, 7.113], [6.962, 6.324, 7.933], [1.515, 7.2, 6.047], [6.756, 0.891, 5.974], [4.861, 9.972, 9.088], [1.775, 6.728, 10.968], [0.869, 2.345, 10.956], [9.378, 1.463, 12.917], [9.312, 0.175, 5.812], [5.53, 0.963, 13.095], [8.816, 4.382, 14.856], [5.451, 4.146, 11.258], [3.102, 7.544, 6.26], [2.447, 9.835, 12.452], [3.425, 2.039, 14.446], [8.855, 8.065, 12.952], [6.24, 9.427, 9.679], [3.335, 6.51, 13.368], [1.495, 10.239, 9.921], [0.224, 1.811, 9.509], [6.273, 5.554, 9.155], [8.871, 2.897, 15.4], [1.259, 4.335, 5.851], [4.125, 8.691, 8.395], [1.577, 5.782, 9.699], [7.865, 5.227, 7.067], [2.407, 1.551, 6.127], [9.381, 5.369, 12.634], [9.922, 6.884, 12.853], [0.943, 5.465, 8.274], [9.067, 4.085, 7.146], [7.72, 9.159, 9.117], [0.277, 1.355, 12.13], [0.387, 9.993, 7.677], [2.746, 9.358, 13.972], [5.213, 2.604, 16.804], [1.448, 0.438, 5.431], [0.06, 6.59, 14.34], [6.741, 6.512, 11.554], [7.754, 7.709, 8.365], [2.45, 2.462, 11.177], [8.077, 10.421, 8.132], [9.132, 4.089, 11.648], [6.572, 5.181, 10.699], [0.643, 8.482, 5.494], [5.111, 9.277, 6.055], [0.287, 9.986, 6.053], [4.492, 8.036, 6.938], [2.027, 2.975, 5.394], [0.948, 0.635, 8.678], [1.867, 4.512, 7.354], [0.716, 3.016, 18.844], [8.465, 9.606, 21.212], [5.75, 5.755, 18.855], [4.584, 9.599, 22.698], [6.392, 0.483, 18.253], [10.344, 1.036, 18.57], [6.502, 8.988, 12.474], [2.826, 4.049, 16.688], [4.664, 4.365, 15.706], [3.177, 6.106, 19.085], [4.47, 7.645, 18.606], [0.631, 0.844, 22.309], [2.177, 9.604, 17.163], [7.35, 0.857, 20.929], [8.7, 6.181, 19.081], [9.85, 2.961, 16.732], [5.882, 0.852, 22.323], [7.165, 6.254, 17.51], [3.222, 6.09, 21.218], [3.534, 9.611, 18.997], [1.776, 9.592, 22.737], [0.698, 9.559, 18.631], [4.585, 6.093, 22.7], [4.331, 9.587, 14.301], [1.777, 6.089, 22.737], [9.701, 1.744, 14.491], [7.03, 6.105, 22.751], [1.78, 2.59, 22.736], [0.862, 3.947, 14.397], [4.635, 4.349, 20.735], [0.633, 7.842, 22.314], [4.631, 0.847, 20.737], [0.632, 4.342, 22.313], [5.371, 1.348, 15.154], [0.585, 5.664, 18.238], [4.588, 2.601, 22.692], [6.286, 8.11, 18.026], [7.286, 2.293, 17.744], [10.08, 7.79, 18.436], [4.554, 7.354, 12.854], [4.549, 1.202, 18.539], [3.858, 8.303, 16.762], [9.628, 4.306, 18.537], [9.878, 0.856, 20.725], [3.296, 2.68, 19.128], [9.882, 7.851, 20.73], [4.635, 7.842, 20.74], [9.835, 9.606, 22.683], [5.881, 4.352, 22.325], [8.468, 6.105, 21.218], [3.576, 5.264, 14.306], [7.353, 7.854, 20.932], [7.031, 2.603, 22.745], [7.027, 9.603, 22.742], [1.426, 1.029, 17.257], [2.214, 4.363, 18.519], [7.427, 2.175, 15.644], [2.104, 0.842, 20.921], [9.836, 6.1, 22.691], [8.744, 2.468, 19.158], [8.466, 2.606, 21.214], [3.221, 9.593, 21.22], [8.678, 9.307, 19.092], [7.591, 9.557, 17.342], [8.648, 7.761, 16.965], [9.879, 4.354, 20.729], [2.108, 7.84, 20.928], [7.352, 4.359, 20.934], [2.104, 4.341, 20.923], [0.986, 7.942, 16.665], [9.838, 2.602, 22.685], [5.884, 7.849, 22.327], [3.22, 2.594, 21.215], [6.278, 9.977, 15.749], [4.741, 9.436, 15.996], [5.848, 5.83, 16.096], [1.514, 2.352, 15.427], [2.371, 7.705, 14.161], [4.308, 2.808, 12.443], [1.836, 10.055, 15.078], [10.146, 4.928, 14.341], [5.49, 9.942, 13.206], [5.92, 7.5, 12.288], [5.511, 3.33, 14.22], [7.804, 4.313, 17.55], [5.945, 2.849, 19.144], [1.062, 7.397, 15.242], [4.047, 0.329, 16.656], [8.569, 2.771, 12.412], [5.618, 4.327, 19.485], [8.851, 0.649, 17.287]]}, "run_times": ["melt and quench of 2 cells with the learned potential PET-MAD, 64 runs (162 atoms): 1,854 to 4,591 s each on 4 vCPUs (AMD EPYC, Intel Xeon).", "r²SCAN relaxation, 128 runs (162 atoms): 320 to 6,192 s each on 16 vCPUs (AMD EPYC, Intel Xeon).", "HSE06 single point, 4 runs (162 atoms): 455 to 1,738 s each on 16 vCPUs (AMD EPYC, Intel Xeon)."]}